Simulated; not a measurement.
{"material": "amorphous Fe₇₅.₈B₂₂Nb₂Ag₀.₂", "nominal_atomic_percent": {"Ag": 0.2, "B": 22.0, "Fe": 75.8, "Nb": 2.0}, "how_its_cells_were_made": "The learned potential PET-OMat-S 1.0 cooled 4 melts of about 99 atoms (starting temperature 2300 to 2700 K) at 63 to 73 K/ps, with its pressure corrected to DFT's, to 45% of their starting temperature, and then to 300 K in a few ps. VASP, in r²SCAN at one k-point, with collinear spin from a ferromagnetic start, then relaxed each glass's atoms and volume at 0 K. So fast a quench leaves more disorder than a real glass has, and the composition may really crystallise or unmix.", "cell": "Number 1 of 4. One cell's values scatter about the glass's.", "atoms_in_the_cell": {"B": 22, "Fe": 76, "Nb": 2}, "structure": {"method": "A learned potential's quench, relaxed in r²SCAN by VASP.", "cubic_cell_side_angstrom": 10.183, "positions_angstrom": {"B": [[0.07, 2.22, 3.8], [8.45, 0.13, 5.41], [8.05, 0.5, 9.54], [2.18, 10.15, 4.78], [6.28, 1.18, 7.05], [3.99, 0.06, 4.9], [6.55, 2.94, 4.58], [9.7, 7.51, 2.9], [5.77, 4.53, 5.27], [3.06, 6.2, 6.31], [6.19, 7.12, 0.5], [3.69, 2.97, 3.52], [5.54, 3.74, 8.7], [8.72, 6.09, 3.14], [1.38, 9.24, 6.27], [8.74, 3.2, 8.1], [3.35, 6.91, 2.57], [2.18, 7.68, 10.02], [4.69, 8.83, 8.45], [2.95, 2.96, 6.82], [5.0, 10.07, 3.43], [3.55, 5.2, 2.94]], "Fe": [[6.85, 9.07, 0.44], [0.1, 4.7, 8.69], [1.69, 2.98, 2.77], [9.91, 1.89, 1.59], [8.66, 3.7, 0.26], [1.12, 0.47, 2.98], [4.61, 2.34, 5.38], [2.71, 6.19, 8.52], [8.69, 9.04, 8.71], [3.33, 1.06, 3.14], [4.76, 1.97, 10.16], [6.49, 7.71, 8.58], [0.36, 2.56, 7.03], [0.69, 8.61, 4.21], [7.05, 2.32, 8.92], [9.07, 4.66, 6.6], [8.13, 6.7, 9.87], [3.23, 8.83, 3.36], [6.75, 6.1, 6.36], [5.17, 5.72, 9.34], [6.6, 0.85, 4.94], [2.76, 5.87, 0.72], [9.75, 1.74, 9.41], [6.76, 3.26, 6.7], [9.58, 4.08, 2.69], [8.9, 0.64, 3.45], [7.09, 9.12, 6.64], [8.74, 6.86, 7.52], [0.66, 0.02, 8.01], [3.66, 3.61, 1.52], [0.36, 7.55, 9.05], [7.69, 7.47, 1.95], [5.56, 8.59, 4.83], [2.68, 0.77, 6.72], [4.52, 4.68, 7.02], [4.63, 10.12, 1.25], [5.07, 5.88, 1.68], [2.03, 2.24, 4.95], [6.88, 9.95, 2.71], [9.52, 8.82, 6.39], [7.25, 1.34, 0.95], [6.09, 0.14, 8.88], [3.5, 0.22, 9.13], [8.15, 8.49, 4.19], [1.42, 9.63, 0.08], [4.25, 7.94, 10.18], [8.4, 1.01, 7.33], [4.44, 6.42, 4.53], [1.0, 7.03, 6.69], [9.59, 6.47, 4.94], [2.01, 6.55, 4.46], [1.14, 3.73, 0.53], [7.37, 4.88, 8.48], [7.67, 2.75, 2.79], [8.67, 2.43, 5.22], [5.46, 1.93, 2.67], [7.85, 4.59, 4.51], [3.1, 8.37, 5.66], [0.27, 0.68, 5.48], [4.81, 9.94, 6.78], [6.06, 3.73, 0.65], [1.54, 7.86, 1.91], [0.51, 4.23, 4.8], [2.62, 8.54, 8.03], [4.67, 7.23, 7.17], [2.41, 1.49, 0.89], [7.43, 5.09, 1.89], [1.75, 4.61, 6.85], [5.31, 8.08, 2.4], [5.4, 4.21, 3.33], [3.43, 3.97, 9.23], [1.98, 2.14, 8.74], [3.21, 4.39, 4.94], [6.69, 6.51, 3.93], [1.51, 5.28, 2.65], [4.6, 2.14, 7.8]], "Nb": [[10.0, 6.08, 1.05], [9.33, 9.34, 1.31]]}}, "density": {"method": "The volume that VASP's r²SCAN gave after the learned potential's quench.", "known_error": "Against 31 measured amorphous metals it was 3% high on average, and its root-mean-square error in a change was 9%.", "g_per_cm3": 7.34}}